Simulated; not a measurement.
{"formula": "KBr", "space_group": "Pm-3m", "property": "phonon spectrum", "method": {"name": "harmonic phonons by finite displacements in r²SCAN+rVV10", "program": "The DFT code for the forces and phonopy 4.13 for the interpolation, with our own scripts for the force constants and sums", "known_error": "In our tests of r²SCAN on insulators without moments, the highest optical frequency at Γ, without any longitudinal shift, was typically 1.3% from the measured one (91 crystals) and the entropy at 298 K 1.2% (62), with nine in ten within about 6 and 4%, but one soft polar mode was 30% too low."}, "notes": ["The force constants are from frozen waves at 14 distinct wavevectors, on a superlattice that is at least 22 Å across.", "The LO–TO splitting is from Born charges and ε∞ found by perturbation theory with r²SCAN.", "The optical frequencies at Γ are without the shift of the longitudinal modes.", "The sums over the modes are given whether or not the crystal survives to each temperature, and leave out anharmonicity and thermal expansion.", "An instability between the calculated wavevectors could be missed, as could a weak one to a uniform strain.", "The Debye temperature is that of a Debye spectrum with the same mean frequency, and can lie far from the usual one, which rests on the sound waves.", "The dispersion's lines are in the reciprocal axes of the conventional cell, and run from Γ up to the wave that doubles the primitive cell. A point with * is interpolated, which is least sure for the lowest branches, and can make a real mode imaginary. At ζ = 0 the longitudinal modes have their shift for that direction.", "The remaining notes are on the crystal's structure and ground state.", "A real form can lie above another if it is made at high pressure or temperature. DFT can also misrank two forms, as r²SCAN puts rutile above anatase, and hcp Co above bcc.", "The gap of a halide in r²SCAN+rVV10 is typically 25 to 35% too narrow, by our tests."], "values": {"has_imaginary_modes": false, "highest_frequency_cm-1": 162, "optical_frequencies_at_gamma_cm-1": [103, 103, 103], "highest_longitudinal_frequency_at_gamma_cm-1": 162, "frequencies_at_zone_boundary_cm-1": {"M": [47, 74, 87, 87, 126, 126], "X": [55, 55, 79, 79, 110, 153], "R": [96, 96, 96, 114, 114, 114]}, "dispersion_cm-1": {"(ζ, 0, 0)": {"ζ = 0": [0, 0, 0, 103, 103, 162], "ζ = 1/8*": [16, 16, 40, 100, 100, 161], "ζ = 1/4": [33, 33, 75, 94, 94, 159], "ζ = 3/8*": [47, 47, 86, 86, 100, 156], "ζ = 1/2": [55, 55, 79, 79, 110, 153]}, "(ζ, ζ, 0)": {"ζ = 0": [0, 0, 0, 103, 103, 162], "ζ = 1/8*": [23, 37, 48, 98, 107, 154], "ζ = 1/4": [40, 65, 87, 87, 115, 134], "ζ = 3/8*": [48, 77, 82, 96, 122, 123], "ζ = 1/2": [47, 74, 87, 87, 126, 126]}, "(ζ, ζ, ζ)": {"ζ = 0": [0, 0, 0, 103, 103, 162], "ζ = 1/8": [40, 40, 54, 104, 104, 147], "ζ = 1/4": [71, 71, 89, 108, 108, 118], "ζ = 3/8": [90, 90, 91, 112, 112, 115], "ζ = 1/2": [96, 96, 96, 114, 114, 114]}}, "density_of_states": {"bin_width_cm-1": 10, "percent_of_modes": [0, 0, 1, 2, 5, 7, 6, 9, 18, 17, 9, 10, 9, 3, 3, 2, 0]}, "mean_frequency_cm-1": 92, "mean_frequency_by_element_cm-1": {"K": 103, "Br": 80}, "debye_temperature_of_the_mean_frequency_K": 176, "widest_gap_cm-1": 0, "zero_point_energy_meV_per_atom": 17.1, "vibrational_free_energy_meV_per_atom": {"50 K": 16, "100 K": 8, "200 K": -23, "298 K": -66, "600 K": -243, "1000 K": -537}, "vibrational_entropy_J_per_K_mol_atoms": {"50 K": 8.4, "100 K": 21.2, "200 K": 37.1, "298 K": 46.8, "600 K": 64.1, "1000 K": 76.8}, "isochoric_heat_capacity_J_per_K_mol_atoms": {"50 K": 14.5, "100 K": 21.4, "200 K": 24.0, "298 K": 24.5, "600 K": 24.8, "1000 K": 24.9}, "isochoric_specific_heat_at_298_K_J_per_g_K": 0.412, "mean_on_site_force_constant_N_per_m": {"K": 26, "Br": 33}, "rms_displacement_along_one_axis_at_298_K_Å": {"K": 0.158, "Br": 0.146}, "rms_displacement_along_one_axis_at_0_K_Å": {"K": 0.068, "Br": 0.054}}, "measured": ["Measured on KBr (Fm-3m): Debye temperature 179 K (298 K, from elastic constants, from room-temperature elastic constants).", "Measured on KBr (phase not stated): Debye temperature 177 K (79 to 417 K, calorimetric, mean value fitted over temperature range).", "Measured on KBr (phase not stated): Debye temperature 180 K (100 to 300 K, calorimetric, chosen to fit specific heat at 100-300 K).", "Measured on KBr (Fm-3m): heat capacity 53.62 J/(mol K) (298 K).", "Measured on KBr (Fm-3m): heat capacity 53.6 J/(mol K) (298 K).", "Measured on KBr (B1, Fm-3m): heat capacity 52.31 J/(mol K) (298.15 K).", "Measured on KBr (Fm-3m): highest zone-centre phonon 115 cm⁻¹ (film, far-infrared transmission).", "Measured on KBr (Fm-3m): standard entropy 95.9 J/(mol K) (298 K).", "Measured on KBr (B1, Fm-3m): standard entropy 96.41 J/(mol K) (298 K).", "Measured on KBr (Fm-3m): standard entropy 47.97 J/(K·mol of atoms) (single crystal, 298.15 K, adiabatic calorimetry).", "Measured on KBr (Fm-3m): zone-centre LO phonon 165 cm⁻¹ (infrared reflectivity oscillator fit).", "Measured on KBr (phase not stated): zone-centre LO phonon 166 cm⁻¹ (at 5 K or lower, direct optical techniques).", "Measured on KBr (Fm-3m): zone-centre LO phonon 163 cm⁻¹ (at 77 or 295 K)."], "structure": {"cell": {"a": 3.931}, "sites": [["K", "1a", 0, 0, 0], ["Br", "1b", 0.5, 0.5, 0.5]], "relaxed_in": "r²SCAN+rVV10", "starting_structure": "a calculated one from the Materials Project"}, "ground_state": {"method": "r²SCAN+rVV10", "program": "dft", "energy_above_hull_meV_per_atom": 33, "magnetic_order": "none"}, "notes_on_the_results": {"notes": ["The zone's boundary is listed only where a wave doubles the cell. The softest mode there has 100% of its kinetic energy on Br. Br moves furthest.", "The spectrum has no gap wider than 6 cm⁻¹.", "The remaining notes are on the crystal's structure and ground state.", "The crystal lies 33 meV per atom above another structure of this formula, a measured one (COD 9008650) in space group Fm-3m."]}, "run_times": {"this_property": ["r²SCAN+rVV10 single point, 19 runs: from 7 s (2 atoms, 128 k-points) to 34 s (16 atoms, 16 k-points) on 4 vCPUs (Intel Xeon), summing to 5.9 min.", "r²SCAN DFPT permittivity and Born charges with their ground state (2 atoms, 128 k-points, further k-points of its own for the field's response): 10 s on 4 vCPUs (Intel Xeon).", "phonopy, phonon spectrum and thermal properties from given force constants (2 atoms): 2 s on 4 vCPUs (AMD EPYC).", "phonopy, phonon density of states from given force constants (2 atoms): 4 s on 4 vCPUs (AMD EPYC).", "phonopy, phonon dispersion from given force constants (2 atoms): 2 s on 4 vCPUs (AMD EPYC).", "Together these used 25 vCPU-minutes."]}}